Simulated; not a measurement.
{"formula": "Ba2CuGa3Al4", "space_group": "P-4m2", "property": "optical response and colour of a metal", "method": {"name": "r²SCAN", "program": "dft", "known_error": "In our tests on 21 metals, its reflectance near 633 nm missed the measured one by 4 percentage points in the median, but by 19 to 28 in copper, TiN and AuAl₂, and in an earlier test by 38 in VN."}, "notes": ["The spectrum is that of independent particles, without local fields or spin–orbit coupling. The free electrons' damping isn't calculated, but taken as 0.1 eV. The transitions between bands are smeared by 0.1 eV, and their lifetimes, which would smooth peaks and dips, are left out.", "A reflectance is a flat surface's at normal incidence, and the colour is that of its mirror reflection in daylight. They and ε are means over polarisations. The film is free-standing and has that mean ε, and the sunlight is AM1.5G. The sphere is far smaller than the wavelength, and a value for a range is a mean over photon energy.", "The lowest plasmon is taken as the first energy at which ε₁ rises through zero with an ε₂ under 2, or under 5 if that zero is sharp. The strongest peak of energy loss can lie far higher. Over 8 eV ε₁ often grazes zero, so the plasmon can be many eV wide, and another zero could have counted. Its energy hasn't been tested against measurement."], "values": {"unscreened_plasma_energy_of_free_electrons_eV": 3.68, "least_unscreened_plasma_energy_over_polarisations_eV": 2.45, "polarisation_of_plasmon_and_onset": "across c", "lowest_plasmon_eV": 12.05, "interband_onset_eV": null, "reflectance_percent": {"450 nm": 58, "550 nm": 56, "633 nm": 56, "650 nm": 56}, "permittivity_at_633_nm": {"ε1": 2.7, "ε2": 26}, "interband_ε2": {"0.5 eV": 56, "0.75 eV": 38, "1 eV": 25, "1.25 eV": 20, "1.5 eV": 22, "2 eV": 25, "3 eV": 18, "5 eV": 6.1}, "colour_CIELAB": {"L*": 80, "a*": 0, "b*": -1, "C*": 1}, "sunlight_absorbed_by_an_opaque_piece_percent": 42, "daylight_through_a_10_nm_film_percent": 18, "width_of_hyperbolic_range_eV": 0.0, "absorption_of_a_small_sphere_in_water_um2_per_um3": {"400 to 700 nm": 12, "700 to 1350 nm": 5.6}, "mean_interband_ε2_from_800_to_2500_nm": 30}, "structure": {"cell": {"a": 4.468, "c": 11.08}, "sites": [["Ba", "2g", 0, 0.5, 0.2457], ["Cu", "1a", 0, 0, 0], ["Ga", "1b", 0.5, 0.5, 0], ["Ga", "2g", 0, 0.5, 0.6357], ["Al", "1c", 0.5, 0.5, 0.5], ["Al", "1d", 0, 0, 0.5], ["Al", "2g", 0, 0.5, 0.8824]], "relaxed_in": "r²SCAN", "starting_structure": "a calculated one from the Alexandria database"}, "ground_state": {"method": "r²SCAN", "program": "dft", "energy_above_hull_meV_per_atom": 61, "magnetic_order": "none"}, "notes_on_the_results": {"notes": ["The free electrons' plasma energy is 3.68 eV (4.2 across c and 2.4 along c). The plasmon is given for light polarised across c, where the crystal conducts best. That polarisation's ε₁ first rises through zero at 1.22 eV, but with an ε₂ of 18 that is too damped to count as a plasmon. The lowest zero that is sharp, or has little loss, is the plasmon at 12.05 eV.", "Up to 8 eV, the mean ε₂ of the transitions between bands has a local peak of 26 at 1.9 eV. For light polarised across c, the ε₂ of the transitions between bands is already over 1 at 0.3 eV, the lowest energy that is looked at, so no onset is given. A clear window, in which it stays under 1 just above the plasmon, is looked for only where the plasmon lies under 5 eV.", "At 633 nm, depending on the polarisation, it reflects 57% across c and 53% along c, a contrast of 4 points.", "The absorption of a small sphere of it in water has no strong, clear peak between 0.5 and 5 eV, but rises to 84 μm² per μm³ by 5 eV. The sphere's plasmon needs ε₁ near −3.5 and a small ε₂.", "From 2.17 eV to 2.60 eV, ε₁ is negative for one polarisation and positive for another, and that is the widest of several such stretches. But to count as hyperbolic it has to be larger in size than ε₂ in both, and no such range is 0.05 eV wide. Within that stretch it comes nearest at 2.30 eV, where ε is −2.1 + 25i across c and 1.6 + 19i along c."]}, "run_times": {"this_property": ["r²SCAN single point with independent-particle optics (10 atoms, 256 k-points, 128-point k-mesh for the optics, 119 bands, k·p interpolation between the k-points): 94 s on 4 vCPUs (AMD EPYC)."]}}